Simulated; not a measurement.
{"formula": "Nd2(C2O4)3·6H2O", "space_group": "P-1", "property": "band gap under pressure", "method": {"name": "r²SCAN+rVV10, from cells of slightly less and more volume with the shape and atoms relaxed, at 0 K", "program": "our DFT code", "known_error": "In our tests of r²SCAN on nine mostly stiff crystals without moments, the gap's dE/d ln V was on average 1.0 eV from the measured one and its dE/dP 7 meV per GPa, though a soft crystal's error per GPa can be many times that; none of those tests used our PAW files with 4f in the core."}, "notes": ["With 4f held in the core, the band edges are those of the other electrons, and the real crystal may have a 4f level between them.", "The remaining notes are on the crystal's structure and ground state.", "Nd is calculated as trivalent, with its 4f electrons held in the core, so their moment and levels are left out. Its PAW file is pslibrary's, regenerated with an added f projector that was set by agreement with VASP.", "The gap in r²SCAN+rVV10 is usually too narrow, but the 4f levels that are left out, above all Pr's and Tb's, can really lie inside a wide gap, and make the real one narrower still."], "caution": "Some of these results are doubtful; see the notes after them.", "structure": {"cell": {"a": 5.965, "b": 7.493, "c": 8.815, "alpha": 98, "beta": 99.83, "gamma": 95.86}, "sites": [["Nd", "2i", 0.0082, 0.3133, 0.2929], ["H", "2i", 0.0399, 0.3614, 0.8784], ["H", "2i", 0.2107, 0.6868, 0.2167], ["H", "2i", 0.3567, 0.7418, 1.0107], ["H", "2i", 0.384, 0.9604, 0.2879], ["H", "2i", 0.4161, 0.0928, 0.7971], ["H", "2i", 0.4598, 0.6446, 0.8724], ["C", "2i", 0.0828, 0.0648, 0.9681], ["C", "2i", 0.1214, 0.9809, 0.4867], ["C", "2i", 0.4457, 0.5254, 0.5719], ["O", "2i", 0.0649, 0.6113, 0.2102], ["O", "2i", 0.133, 0.2247, 0.0401], ["O", "2i", 0.152, 0.0012, 0.8481], ["O", "2i", 0.2024, 0.8527, 0.5439], ["O", "2i", 0.2185, 0.0832, 0.4087], ["O", "2i", 0.2308, 0.4889, 0.5545], ["O", "2i", 0.3191, 0.6559, 0.9135], ["O", "2i", 0.4216, 0.4015, 0.3054], ["O", "2i", 0.4223, 0.8725, 0.2058]], "relaxed_in": "r²SCAN+rVV10", "starting_structure": "a measured one from the Crystallography Open Database"}, "values": {"gap_slope_with_pressure_meV_per_GPa": null, "gap_slope_with_log_volume_eV": null, "least_direct_gap_slope_with_log_volume_eV": 0.42, "hydrostatic_bulk_modulus_GPa": 28.7}, "ground_state": {"method": "r²SCAN+rVV10", "program": "our DFT code", "energy_above_hull_meV_per_atom": 30, "band_gap_eV": 3.59, "magnetic_order_without_4f_moments": "none"}, "notes_on_the_results": {"notes": ["With 2% less and more volume (steps of 0.02 in ln V), and the shape and atoms relaxed, the pressure changes by +0.59 and −0.56 GPa, which is a bulk modulus of 28.7 GPa. Each 1% of volume changes a by 0.54%, b by 0.40% and c by 0.08%, and the angles too.", "The r²SCAN+rVV10 gap changes by +23 meV when squeezed and by −11 meV when stretched. Those make no single slope. The squeezed side alone gives a dE/d ln V of −1.15 eV and the stretched side −0.56, and neither counts as a result.", "The least direct gap changes by −7 meV when squeezed and by +10 meV when stretched, so its dE/d ln V is 0.42 eV and its dE/dP is −14.8 meV per GPa.", "A slope of under 1 eV in the volume is within the method's error, so even its sign is unsure."]}, "run_times": {"this_property": ["Our DFT code, r²SCAN+rVV10 relaxation in a fixed cell, 11 runs (38 atoms, 112 k-points): from 26 s (1 step) to 62 s (6 steps) on 16 vCPUs (AMD EPYC), summing to 8.6 min.", "Our DFT code, r²SCAN+rVV10 single point with band energies, 3 runs (38 atoms, bands at 77 k-points): from 14 s (30 k-points) to 17 s (24 k-points) on 16 vCPUs (AMD EPYC), summing to 45 s.", "Together these used 2.5 vCPU-hours."]}}